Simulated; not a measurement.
{"material": "CuZn(110) on Ta₃N₅(110) (pseudobrookite structure)", "family": "metal films on covalent crystals", "design": {"metal": "CuZn(110)", "substrate": "Ta3N5(110)"}, "interface": "CuZn(110) on Ta₃N₅(110) (pseudobrookite structure)", "metal_structure": "caesium chloride", "model": "A clean film on a clean face, at 0 K. It is strained to a common cell with at least six of its atoms to a layer, and never to a smaller one or a multiple of that, even where the two lattices match, so it usually meets the face at many different sites. The work of adhesion is the work to part them, or twice the metal's surface energy if that is less. The contact angle follows from it by the Young–Dupré equation.", "method": "r²SCAN+rVV10 with PAW at 450 eV, in the DFT code. The learned potential PET-MAD searched for the face's reconstruction and the film's placing, and DFT relaxed the lowest that it found, with the ceramic's lower half held and the film's outer layers rigid. There is no dipole correction. Each material's crystal and surface energy, and an insulator's band edges, were calculated once beforehand, and aren't among this design's timed runs.", "check_against_measurements": {"summary": "This method failed its check. The work of adhesion was compared with published wetting, mostly read at second hand. Nearly all is of liquid drops, whose works were divided by 0.78, the median ratio of the liquids' measured tensions to the calculated surface energies. On 27 pairs, changes were 0.65 J/m² off, where 0.45 was allowed and predicting none gives 0.61, and the values were 0.7 J/m² too high on average, perhaps because the measured faces were oxidised. Changes of metal on one crystal were 0.44 off, against 0.70, and changes of crystal 0.92, against 0.36. The angle was not scored, and the height and the barrier are unchecked. Only six of the listed crystals were compared, and no film of Sb, Bi or a compound.", "properties": {}}, "known_limit": "The work to part is the strained film's, while the metal's surface energy is the unstrained one. The contact angle, the cap on the work of adhesion and any interface energy therefore mix the two, and may be biased where the strain changes the film's area by over 5%, as it does in this cell. The size of that bias wasn't calculated.", "warnings": ["A barrier below about 1 eV may be no barrier at all, since r²SCAN's Fermi level stops near its own conduction edge, which lies up to 0.8 eV below HSE06's.", "The film is perfectly ordered, and none of its elements is let gather at a face. Its contact angle is only formal."], "work_of_adhesion_J_per_m2": 1.15, "work_to_part_J_per_m2": 1.15, "work_to_part_before_sides_relax_J_per_m2": 1.68, "work_to_part_by_PET_MAD_J_per_m2": 0.77, "given_back_as_sides_relax_J_per_m2": {"film": 0.23, "ceramic": 0.3}, "contact_angle_degrees": 107, "metal_surface_energy_J_per_m2": 1.61, "ceramic_surface_energy_mean_of_both_faces_J_per_m2": 1.48, "first_layer_above_highest_ceramic_atom_angstrom": 1.79, "first_layer_to_nearest_ceramic_atom": {"Cu–N": {"least_angstrom": 2.0, "mean_angstrom": 2.43, "film_atoms": 10, "film_atoms_near_the_least": 7, "near_means_within_angstrom": 0.35}, "Cu–Ta": {"least_angstrom": 2.75, "mean_angstrom": 2.98, "film_atoms": 10, "film_atoms_near_the_least": 8, "near_means_within_angstrom": 0.35}, "Zn–N": {"least_angstrom": 2.11, "mean_angstrom": 2.69, "film_atoms": 10, "film_atoms_near_the_least": 3, "near_means_within_angstrom": 0.35}, "Zn–Ta": {"least_angstrom": 2.83, "mean_angstrom": 3.24, "film_atoms": 10, "film_atoms_near_the_least": 5, "near_means_within_angstrom": 0.35}}, "in_the_top_angstrom_of_a_cell_of_the_bare_face": "5 N and 3 Ta", "area_angstrom2": 112.4, "film_principal_strains": [-0.0006, -0.0582], "angle_as_laid_between_film_shortest_in_plane_bond_and_face_shortest_repeat_degrees": 56.3, "k_mesh": [5, 2, 1], "electron_barrier_with_HSE06_edges_eV": 0.43, "ceramic_HSE06_gap_on_its_mesh_eV": 2.29, "barrier_range_over_the_middle_atoms_eV": 0.17, "barrier_definition": "The bulk's HSE06 conduction edge, lined up on the electrostatic potential at the slab's middle atoms, less the slab's r²SCAN+rVV10 Fermi level. The range is the span of those atoms' line-ups. That span is between single sites of a thin, relaxed slab, and isn't the mean's error. In 173 test designs the innermost atoms alone moved the mean by at most about 0.25 eV.", "bulk_HSE06_and_r2SCAN_edges_seconds_on_16_CPUs": 50, "crystals": ["Ta₃N₅ is indexed in Cmcm, with a = 3.869 Å, b = 10.242 Å, c = 10.269 Å, as DFT relaxed it. It started from the Crystallography Open Database's entry 1005006, which PET-MAD relaxed first.", "CuZn is indexed in Pm-3m, with a = 2.906 Å, as DFT relaxed it. It started from the Crystallography Open Database's entry 9008814, which PET-MAD relaxed first."], "structure_relaxed_by_PET_MAD": {"cell_angstrom": [[0.0, 5.474, 0.0], [-20.538, 0.0, 0.0], [0.0, 0.0, 28.806]], "elements": ["N", "N", "N", "N", "N", "N", "Ta", "Ta", "Ta", "Ta", "Ta", "Ta", "N", "N", "N", "N", "N", "N", "N", "N", "Ta", "Ta", "Ta", "Ta", "Ta", "Ta", "N", "N", "N", "N", "N", "N", "N", "N", "N", "N", "N", "N", "Ta", "Ta", "Ta", "Ta", "Ta", "Ta", "N", "N", "N", "N", "N", "N", "N", "N", "Ta", "Ta", "Ta", "Ta", "Ta", "Ta", "N", "N", "N", "N", "N", "N", "N", "N", "N", "N", "N", "N", "Ta", "Ta", "Ta", "Ta", "Ta", "Ta", "N", "N", "N", "N", "N", "N", "N", "N", "Ta", "Ta", "Ta", "Ta", "Ta", "Ta", "N", "N", "N", "N", "N", "N", "Zn", "Zn", "Zn", "Zn", "Zn", "Zn", "Zn", "Zn", "Zn", "Zn", "Cu", "Cu", "Cu", "Cu", "Cu", "Cu", "Cu", "Cu", "Cu", "Cu", "Zn", "Zn", "Zn", "Zn", "Zn", "Zn", "Zn", "Zn", "Zn", "Zn", "Cu", "Cu", "Cu", "Cu", "Cu", "Cu", "Cu", "Cu", "Cu", "Cu", "Zn", "Zn", "Zn", "Zn", "Zn", "Zn", "Zn", "Zn", "Zn", "Zn", "Cu", "Cu", "Cu", "Cu", "Cu", "Cu", "Cu", "Cu", "Cu", "Cu", "Zn", "Zn", "Zn", "Zn", "Zn", "Zn", "Zn", "Zn", "Zn", "Zn", "Cu", "Cu", "Cu", "Cu", "Cu", "Cu", "Cu", "Cu", "Cu", "Cu"], "positions_angstrom": [[-0.776, 0.036, 5.5], [-11.045, 0.036, 5.5], [-4.36, 0.037, 5.501], [-14.629, 0.037, 5.501], [-7.702, 4.826, 5.829], [-17.972, 4.826, 5.829], [-2.567, 4.678, 6.057], [-12.836, 4.678, 6.057], [-5.754, 4.143, 6.212], [-16.023, 4.143, 6.212], [-9.651, 4.142, 6.213], [-19.92, 4.142, 6.213], [-1.256, 3.118, 6.431], [-11.525, 3.118, 6.431], [-3.881, 3.115, 6.414], [-14.15, 3.115, 6.414], [-9.062, 2.206, 6.679], [-19.332, 2.206, 6.679], [-6.342, 2.207, 6.684], [-16.611, 2.207, 6.684], [-4.527, 1.451, 7.017], [-14.796, 1.451, 7.017], [-0.609, 1.45, 7.02], [-10.878, 1.45, 7.02], [-7.702, 0.859, 7.236], [-17.971, 0.859, 7.236], [-2.568, 0.352, 7.558], [-12.837, 0.352, 7.558], [-9.551, 5.156, 7.774], [-19.82, 5.156, 7.774], [-5.855, 5.155, 7.775], [-16.124, 5.155, 7.775], [-0.764, 1.585, 9.109], [-11.033, 1.585, 9.109], [-4.371, 1.586, 9.109], [-14.64, 1.586, 9.109], [-7.702, 0.893, 9.326], [-17.972, 0.893, 9.326], [-2.568, 0.529, 9.588], [-12.837, 0.529, 9.588], [-5.751, 5.379, 9.769], [-16.02, 5.379, 9.769], [-9.652, 5.379, 9.769], [-19.921, 5.379, 9.769], [-1.223, 4.551, 10.082], [-11.492, 4.551, 10.082], [-3.912, 4.551, 10.082], [-14.181, 4.551, 10.082], [-9.048, 3.648, 10.403], [-19.315, 3.639, 10.393], [-6.359, 3.638, 10.391], [-16.626, 3.647, 10.4], [-4.528, 2.814, 10.673], [-14.788, 2.813, 10.666], [-0.606, 2.813, 10.675], [-10.885, 2.812, 10.668], [-7.702, 2.18, 10.89], [-17.972, 2.181, 10.89], [-2.568, 1.837, 11.146], [-12.838, 1.836, 11.159], [-9.507, 1.154, 11.375], [-19.753, 1.138, 11.4], [-5.92, 1.14, 11.399], [-16.165, 1.157, 11.373], [-0.739, 3.048, 12.734], [-11.002, 3.017, 12.737], [-4.396, 3.052, 12.73], [-14.673, 3.02, 12.735], [-7.72, 2.344, 12.983], [-17.958, 2.341, 12.984], [-2.567, 1.9, 13.178], [-12.838, 1.939, 13.218], [-5.765, 1.321, 13.464], [-16.012, 1.306, 13.404], [-9.66, 1.306, 13.405], [-19.908, 1.321, 13.465], [-1.2, 0.504, 13.693], [-11.478, 0.541, 13.802], [-3.933, 0.508, 13.695], [-14.194, 0.546, 13.812], [-9.038, 5.042, 13.911], [-19.301, 5.177, 14.327], [-6.372, 5.177, 14.323], [-16.636, 5.041, 13.9], [-4.467, 4.134, 14.313], [-14.798, 4.148, 14.293], [-0.665, 4.134, 14.317], [-10.877, 4.148, 14.293], [-7.732, 3.6, 14.478], [-17.94, 3.601, 14.477], [-2.568, 3.381, 14.679], [-12.838, 3.45, 14.628], [-9.516, 2.64, 15.077], [-19.789, 2.69, 14.975], [-5.884, 2.691, 14.972], [-16.159, 2.644, 15.076], [-16.979, 1.427, 16.816], [-12.833, 1.375, 16.867], [-8.685, 1.426, 16.815], [-4.55, 1.431, 17.069], [-21.111, 1.433, 17.07], [-17.075, 4.321, 17.122], [-12.833, 4.16, 16.605], [-8.585, 4.322, 17.124], [-4.575, 4.295, 17.217], [-21.086, 4.293, 17.216], [-19.09, 2.808, 16.872], [-14.978, 2.856, 16.925], [-10.687, 2.856, 16.923], [-6.572, 2.806, 16.871], [-2.563, 2.894, 16.637], [-19.089, 0.08, 16.437], [-14.872, 0.004, 17.059], [-10.793, 0.004, 17.059], [-6.572, 0.082, 16.434], [-2.561, 0.106, 16.726], [-18.98, 1.388, 18.918], [-14.84, 1.484, 19.084], [-10.808, 1.485, 19.084], [-6.671, 1.388, 18.919], [-2.558, 1.503, 18.936], [-18.981, 4.224, 19.026], [-14.894, 4.16, 19.144], [-10.753, 4.16, 19.144], [-6.67, 4.224, 19.025], [-2.558, 4.184, 19.003], [-16.947, 2.789, 19.089], [-12.824, 2.884, 18.854], [-8.702, 2.79, 19.09], [-4.661, 2.812, 19.177], [-20.991, 2.812, 19.178], [-16.876, 0.131, 19.205], [-12.824, 0.045, 19.08], [-8.773, 0.132, 19.207], [-4.589, 0.116, 19.289], [-21.063, 0.116, 19.287], [-16.911, 1.462, 21.251], [-12.804, 1.462, 21.251], [-8.696, 1.462, 21.251], [-4.588, 1.462, 21.251], [-21.019, 1.462, 21.251], [-16.911, 4.199, 21.251], [-12.804, 4.199, 21.251], [-8.696, 4.199, 21.251], [-4.588, 4.199, 21.251], [-21.019, 4.199, 21.251], [-18.965, 2.83, 21.251], [-14.858, 2.83, 21.251], [-10.75, 2.83, 21.251], [-6.642, 2.83, 21.251], [-2.534, 2.83, 21.251], [-18.965, 0.093, 21.251], [-14.858, 0.093, 21.251], [-10.75, 0.093, 21.251], [-6.642, 0.093, 21.251], [-2.534, 0.093, 21.251], [-18.965, 1.462, 23.306], [-14.858, 1.462, 23.306], [-10.75, 1.462, 23.306], [-6.642, 1.462, 23.306], [-2.534, 1.462, 23.306], [-18.965, 4.199, 23.306], [-14.858, 4.199, 23.306], [-10.75, 4.199, 23.306], [-6.642, 4.199, 23.306], [-2.534, 4.199, 23.306], [-16.911, 2.83, 23.306], [-12.804, 2.83, 23.306], [-8.696, 2.83, 23.306], [-4.588, 2.83, 23.306], [-21.019, 2.83, 23.306], [-16.911, 0.093, 23.306], [-12.804, 0.093, 23.306], [-8.696, 0.093, 23.306], [-4.588, 0.093, 23.306], [-21.019, 0.093, 23.306]]}, "structure_relaxed_by_DFT": {"cell_angstrom": [[0.0, 5.474, 0.0], [-20.538, 0.0, 0.0], [0.0, 0.0, 28.806]], "elements": ["N", "N", "N", "N", "N", "N", "Ta", "Ta", "Ta", "Ta", "Ta", "Ta", "N", "N", "N", "N", "N", "N", "N", "N", "Ta", "Ta", "Ta", "Ta", "Ta", "Ta", "N", "N", "N", "N", "N", "N", "N", "N", "N", "N", "N", "N", "Ta", "Ta", "Ta", "Ta", "Ta", "Ta", "N", "N", "N", "N", "N", "N", "N", "N", "Ta", "Ta", "Ta", "Ta", "Ta", "Ta", "N", "N", "N", "N", "N", "N", "N", "N", "N", "N", "N", "N", "Ta", "Ta", "Ta", "Ta", "Ta", "Ta", "N", "N", "N", "N", "N", "N", "N", "N", "Ta", "Ta", "Ta", "Ta", "Ta", "Ta", "N", "N", "N", "N", "N", "N", "Zn", "Zn", "Zn", "Zn", "Zn", "Zn", "Zn", "Zn", "Zn", "Zn", "Cu", "Cu", "Cu", "Cu", "Cu", "Cu", "Cu", "Cu", "Cu", "Cu", "Zn", "Zn", "Zn", "Zn", "Zn", "Zn", "Zn", "Zn", "Zn", "Zn", "Cu", "Cu", "Cu", "Cu", "Cu", "Cu", "Cu", "Cu", "Cu", "Cu", "Zn", "Zn", "Zn", "Zn", "Zn", "Zn", "Zn", "Zn", "Zn", "Zn", "Cu", "Cu", "Cu", "Cu", "Cu", "Cu", "Cu", "Cu", "Cu", "Cu", "Zn", "Zn", "Zn", "Zn", "Zn", "Zn", "Zn", "Zn", "Zn", "Zn", "Cu", "Cu", "Cu", "Cu", "Cu", "Cu", "Cu", "Cu", "Cu", "Cu"], "positions_angstrom": [[-0.776, 0.036, 5.5], [-11.045, 0.036, 5.5], [-4.36, 0.037, 5.501], [-14.629, 0.037, 5.501], [-7.702, 4.826, 5.829], [-17.972, 4.826, 5.829], [-2.567, 4.678, 6.057], [-12.836, 4.678, 6.057], [-5.754, 4.143, 6.212], [-16.023, 4.143, 6.212], [-9.651, 4.142, 6.213], [-19.92, 4.142, 6.213], [-1.256, 3.118, 6.431], [-11.525, 3.118, 6.431], [-3.881, 3.115, 6.414], [-14.15, 3.115, 6.414], [-9.062, 2.206, 6.679], [-19.332, 2.206, 6.679], [-6.342, 2.207, 6.684], [-16.611, 2.207, 6.684], [-4.527, 1.451, 7.017], [-14.796, 1.451, 7.017], [-0.609, 1.45, 7.02], [-10.878, 1.45, 7.02], [-7.702, 0.859, 7.236], [-17.971, 0.859, 7.236], [-2.568, 0.352, 7.558], [-12.837, 0.352, 7.558], [-9.551, 5.156, 7.774], [-19.82, 5.156, 7.774], [-5.855, 5.155, 7.775], [-16.124, 5.155, 7.775], [-0.764, 1.585, 9.109], [-11.033, 1.585, 9.109], [-4.371, 1.586, 9.109], [-14.64, 1.586, 9.109], [-7.702, 0.893, 9.326], [-17.972, 0.893, 9.326], [-2.568, 0.529, 9.588], [-12.837, 0.529, 9.588], [-5.751, 5.379, 9.769], [-16.02, 5.379, 9.769], [-9.652, 5.379, 9.769], [-19.921, 5.379, 9.769], [-1.223, 4.551, 10.082], [-11.492, 4.551, 10.082], [-3.912, 4.551, 10.082], [-14.181, 4.551, 10.082], [-9.044, 3.649, 10.391], [-19.31, 3.643, 10.387], [-6.363, 3.643, 10.388], [-16.629, 3.649, 10.392], [-4.53, 2.82, 10.704], [-14.791, 2.816, 10.692], [-0.605, 2.82, 10.704], [-10.882, 2.816, 10.692], [-7.706, 2.201, 10.901], [-17.967, 2.201, 10.901], [-2.567, 1.864, 11.119], [-12.837, 1.853, 11.127], [-9.517, 1.158, 11.346], [-19.757, 1.136, 11.372], [-5.916, 1.136, 11.371], [-16.156, 1.158, 11.346], [-0.717, 2.999, 12.733], [-10.997, 2.97, 12.738], [-4.417, 2.999, 12.732], [-14.677, 2.97, 12.739], [-7.731, 2.3, 12.95], [-17.942, 2.3, 12.95], [-2.567, 1.879, 13.158], [-12.837, 1.949, 13.2], [-5.758, 1.313, 13.425], [-15.995, 1.313, 13.378], [-9.678, 1.314, 13.379], [-19.915, 1.312, 13.425], [-1.2, 0.464, 13.678], [-11.492, 0.514, 13.817], [-3.934, 0.464, 13.677], [-14.182, 0.514, 13.818], [-9.054, 4.999, 13.82], [-19.283, 5.175, 14.32], [-6.39, 5.175, 14.32], [-16.619, 4.999, 13.82], [-4.474, 4.144, 14.339], [-14.797, 4.18, 14.311], [-0.66, 4.144, 14.339], [-10.876, 4.18, 14.311], [-7.733, 3.6, 14.431], [-17.94, 3.6, 14.43], [-2.567, 3.322, 14.606], [-12.837, 3.379, 14.612], [-9.498, 2.571, 15.056], [-19.758, 2.655, 14.928], [-5.915, 2.655, 14.927], [-16.176, 2.57, 15.057], [-16.973, 1.402, 16.796], [-12.835, 1.374, 16.89], [-8.698, 1.402, 16.798], [-4.569, 1.429, 17.019], [-21.104, 1.428, 17.019], [-17.054, 4.298, 17.055], [-12.835, 4.124, 16.591], [-8.618, 4.298, 17.056], [-4.551, 4.286, 17.167], [-21.121, 4.287, 17.167], [-19.086, 2.814, 16.803], [-14.972, 2.836, 16.871], [-10.699, 2.837, 16.87], [-6.585, 2.814, 16.803], [-2.567, 2.867, 16.548], [-19.085, 0.051, 16.41], [-14.866, -0.019, 17.001], [-10.805, -0.018, 17.001], [-6.587, 0.051, 16.41], [-2.567, 0.139, 16.675], [-19.0, 1.38, 18.826], [-14.851, 1.466, 19.01], [-10.828, 1.467, 19.009], [-6.681, 1.38, 18.825], [-2.571, 1.502, 18.856], [-19.006, 4.216, 18.94], [-14.93, 4.142, 19.08], [-10.75, 4.142, 19.079], [-6.674, 4.216, 18.94], [-2.571, 4.17, 18.928], [-16.972, 2.786, 19.022], [-12.841, 2.881, 18.893], [-8.71, 2.787, 19.023], [-4.678, 2.81, 19.122], [-21.004, 2.81, 19.121], [-16.9, 0.128, 19.133], [-12.84, 0.012, 19.015], [-8.782, 0.127, 19.133], [-4.599, 0.109, 19.224], [-21.085, 0.109, 19.225], [-16.906, 1.451, 21.166], [-12.798, 1.451, 21.166], [-8.691, 1.451, 21.166], [-4.583, 1.451, 21.166], [-21.014, 1.451, 21.166], [-16.906, 4.188, 21.166], [-12.798, 4.188, 21.166], [-8.691, 4.188, 21.166], [-4.583, 4.188, 21.166], [-21.014, 4.188, 21.166], [-18.96, 2.82, 21.166], [-14.852, 2.82, 21.166], [-10.745, 2.82, 21.166], [-6.637, 2.82, 21.166], [-2.529, 2.82, 21.166], [-18.96, 0.083, 21.166], [-14.852, 0.083, 21.166], [-10.745, 0.083, 21.166], [-6.637, 0.083, 21.166], [-2.529, 0.083, 21.166], [-18.96, 1.451, 23.221], [-14.852, 1.451, 23.221], [-10.745, 1.451, 23.221], [-6.637, 1.451, 23.221], [-2.529, 1.451, 23.221], [-18.96, 4.188, 23.221], [-14.852, 4.188, 23.221], [-10.745, 4.188, 23.221], [-6.637, 4.188, 23.221], [-2.529, 4.188, 23.221], [-16.906, 2.82, 23.221], [-12.798, 2.82, 23.221], [-8.691, 2.82, 23.221], [-4.583, 2.82, 23.221], [-21.014, 2.82, 23.221], [-16.906, 0.083, 23.221], [-12.798, 0.083, 23.221], [-8.691, 0.083, 23.221], [-4.583, 0.083, 23.221], [-21.014, 0.083, 23.221]]}, "run_times": ["search of a film's placings with PET-MAD (176 atoms): 324 s on 16 vCPUs (AMD EPYC).", "r²SCAN+rVV10 relaxation of a slab, 5 runs (80 to 176 atoms): 196 to 1,736 s each on 16 vCPUs (AMD EPYC, Intel Xeon).", "r²SCAN+rVV10 levels of a slab (176 atoms): 209 s on 16 vCPUs (AMD EPYC)."]}